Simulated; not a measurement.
{"property": "binding of a point defect to a dislocation", "host": "GaAs", "host_structure": "zinc-blende", "dislocation": "30° Shockley partial", "burgers_vector": "1/6⟨112⟩, 2.31 Å long", "line": "⟨110⟩", "glide_plane": "{111}", "core": "Ga core", "form": "glide set, with its core atoms paired along the line", "defect": "Se in place of As", "series": ["Substitutes for As, and its vacancy, at the 30° Shockley partial (Ga core) in GaAs, by defect", "Se in place of As at the dislocations of GaAs, by dislocation"], "definition": "The defect's energy in the perfect crystal less that at its best place found at the core, each over the same cell without it, so that a positive value means attraction. The defect is defined by the atoms added and removed, and may take any shape. The main value has the Fermi level at the middle of each method's own gap, and on each side the charge that HSE06 makes stable there, among those found. The cores' own bands keep their filling.", "cell": "A periodic cell of 576 atoms, 16.0 Å long along the line, has two straight dislocations of opposite sign, joined by a ribbon of intrinsic stacking fault. Each lies 19 Å from the nearest other, and the cell was strained to cancel its mean stress, except along the line. The two cores are chemically unlike, and can carry opposite charges, which shifts each one's electrostatic potential. One dislocation takes the defect.", "method": "Plane-wave PAW DFT in our DFT code, at 0 K, with no vibrations or spin–orbit coupling. Every run has a cutoff of 330 eV (the middle of its fade, and below the program's default for many elements), with our DFT code's larger frozen core for As, and Gaussian smearing of 0.01 eV. r²SCAN relaxed the structures, at its own lattice. The values in HSE06 and a dielectric-dependent r²SCAN hybrid (8.6% exact exchange, which is 1/ε∞ in r²SCAN) are single points on those. Each supercell's energy follows our DFT code's search for lower electronic states, magnetic ones included. The reference is a perfect supercell of 576 atoms with the same length along the line. Forces are under 0.02 eV/Å, at the k-point (¼, ¼, ¼). Charged cells have Kumagai and Oba's correction, with r²SCAN's static permittivity (a mean of 13.7), and the two cells are aligned by the potential at the atoms farthest from the cores. A charge counts only where our own test finds its carriers bound to the defect, and not spread through the cell or along a core. A carrier that only a hybrid's own relaxation would trap is missed.", "search": "At the core the learned potential PET-MAD made 68 relaxations, from unlike sites and from random leaps. At each charge of the main search another learned potential relaxed 48 starts. DFT relaxed 14 structures: the lowest of those and some sites picked for their strain or bonding, and at other charges its own lowest and some with a bond opened. The perfect crystal was searched likewise, with 3 in DFT.", "known_errors": "This kind of calculation missed its small check against measurements. In Si, r²SCAN binds neutral O 44% and neutral B 90% more strongly than measured, and neutral Au 53% more weakly, though measurements average over sites. A weaker check of sites, mostly against images of nitride alloys, passed with 9 of 10: in eight cases in GaN, AlN and diamond (four from one experiment) r²SCAN puts the solute on the observed side of the core, as its size alone would, and in GaN it picks the dislocation that gathers more Al, but not the one that gathers more Mg. Binding energies in other hosts, and the charge levels, are unchecked. In 15 repeats, a cell with 1.8 times the atoms changed r²SCAN's binding by 0.025 eV (3%) on average, and by up to 0.08 eV (20%) for a charged dopant in GaAs. In 5, a longer line changed it by 0.016 eV (1%) on average. In 29 random cases, two searches from different seeds, one twice as wide and neither with exchanges of atoms, gave main values within 0.05 eV in 25. For a vacancy and an interstitial in SiC they differed by 0.6 and 0.7 eV (19 and 66%). In 6 cases the energy at some charge differed by over 0.1 eV, so the other charges and the levels are less sure. On 67 bindings in 14 semiconductors, r²SCAN in VASP differed by 0.024 eV (2%) on average, and at most by 0.18 eV (43%), for Cu in InP. That leaves out five in which VASP ended in another spin state, and those in which it gave no value. In 58 tests of r²SCAN, PBEsol and RPBE on small cells, these settings gave forces within 0.5% of those at 600 eV with the default cores.", "doubts": ["A charged defect's binding here includes the electrostatic potential of a charged line, which depends on the distance to the other core, and in a real crystal on its screening."], "charge": {"at_the_core": 1, "in_the_perfect_crystal": 1}, "binding_energy_eV": {"r²SCAN": 0.35, "HSE06": 0.37, "dielectric-dependent r²SCAN hybrid": 0.36}, "agreement": "All find attraction. They span 0.02 eV, or 6% of their mean size.", "by_charge": {"+1": {"r²SCAN at the core": "4 Ga at 2.51–2.56 Å, 0.0 μB", "r²SCAN in the perfect crystal": "4 Ga at 2.56–2.57 Å, 0.0 μB", "binding_eV": {"r²SCAN": 0.35, "HSE06": 0.37}}, "0": {"r²SCAN at the core": "changes the other dislocation's bonds, probably by passing carriers to it", "r²SCAN in the perfect crystal": "leaves electrons in a band"}, "−1": {"r²SCAN at the core": "changes the other dislocation's bonds, probably by passing carriers to it", "r²SCAN in the perfect crystal": "leaves electrons in a band"}}, "charge_levels": {"about": "Transitions between the charges that count, in eV above the perfect crystal's valence edge, so with no shallow, hydrogen-like ones. HSE06 has only the charges that r²SCAN makes stable in or near its gap, at the core or in the crystal. The core's are given only within the window in which the clean core stays neutral, as judged by the clean array's bands and by opening a bond to trap two carriers.", "r²SCAN": {"crystal's_gap": 0.96, "in_the_perfect_crystal": "none found", "window": [0.18, 0.88], "at_the_core": "none found", "binding_eV_with_the_Fermi_level_at_the_window's_ends": [0.35, 0.35]}, "HSE06": {"crystal's_gap": 1.36, "in_the_perfect_crystal": "none found", "window": [0.42, 1.27], "at_the_core": "none found", "binding_eV_with_the_Fermi_level_at_the_window's_ends": [0.37, 0.37]}}, "by_place": {"about": "r²SCAN's binding at each unlike place that it relaxed, with the charge +1 there and in the perfect crystal.", "columns": ["x from the core's middle (Å)", "y", "the clean site's volume (% over the crystal's)", "nearest atoms", "binding (eV)"], "rows": [[0.0, 3.1, -0.4, "4 Ga at 2.51–2.56 Å", 0.35], [0.1, 3.1, 0.1, "4 Ga at 2.50–2.58 Å", 0.35], [2.3, -0.4, 0.6, "4 Ga at 2.51–2.60 Å", 0.34], [-1.9, -0.3, 8.5, "4 Ga at 2.55–2.64 Å", 0.29], [2.1, -0.3, 9.2, "4 Ga at 2.56–2.63 Å", 0.28], [-1.1, 6.4, -2.5, "4 Ga at 2.51–2.56 Å", 0.15], [-0.5, -3.5, 4.4, "4 Ga at 2.50–2.77 Å", 0.11], [8.8, -10.2, 0.1, "4 Ga at 2.56–2.57 Å", -0.01, "between the dislocations"]]}, "structures_in_r²SCAN": {"about": "Of the main states. Atoms are given in Å from the guest, with z along the line, and at the core y normal to {111}. The crystal's nearest neighbours are 2.45 Å apart. A Löwdin charge depends on its basis, and suits only a comparison of the two places.", "clean_core": {"period_ang": 8.02, "in_8.02_ang_of_line": {"rings_of_3_4_5_or_7_atoms": {"5": 3}, "atoms_without_their_four_usual_neighbours": {"Ga bonded to 3 As and 1 Ga": 2}}, "shortest_and_longest_bonds_ang": {"Ga–As": [2.41, 2.56], "Ga–Ga": [2.48, 2.48]}, "least_and_greatest_bond_angle_deg": [88, 129]}, "at_the_core": {"ang_from_the_core's_middle": 3.1, "side": "the extra half-plane's (compressed)", "clean_site's_Voronoi_volume_percent_over_the_crystal's": -0.4, "clean_site's_neighbours": {"Ga": 4}, "electron's_potential_energy_at_the_clean_site_over_the_far_atoms'_eV": 0.36, "nearest_atoms": "4 Ga at 2.51–2.56 Å", "ang_off_its_site": 0.03, "host_atoms_that_moved_over_0.3_bonds": 0, "Lowdin_charge_e": 0.02, "moment_added_to_the_cell_muB": 0.0, "charge_correction_eV": 0.06, "atoms": ["Se 0.00 0.00 0.00", "Ga -1.14 0.75 -2.10", "Ga 2.39 0.76 -0.19", "Ga -0.01 -2.44 0.76", "Ga -1.17 0.85 2.11", "As -3.37 -0.14 -1.85", "As 3.42 -0.17 1.79", "As -1.11 3.19 -2.02", "As 1.98 -3.38 -0.40", "As 2.33 3.18 -0.15", "As -1.13 3.25 1.99", "As 0.06 -0.04 3.98", "As -3.37 -0.18 2.15", "Ga 0.07 -2.37 3.24", "As -2.15 -3.43 0.27", "As 0.06 -0.06 -4.06", "As 3.42 -0.13 -2.24"]}, "in_the_perfect_crystal": {"nearest_atoms": "4 Ga at 2.56–2.57 Å", "ang_off_its_site": 0.0, "host_atoms_that_moved_over_0.3_bonds": 0, "Lowdin_charge_e": 0.0, "moment_added_to_the_cell_muB": 0.0, "charge_correction_eV": 0.06, "atoms": ["Se 0.00 0.00 0.00", "Ga 2.42 0.86 0.00", "Ga -1.21 0.85 2.09", "Ga -1.21 0.86 -2.09", "Ga 0.00 -2.57 0.00", "As -1.15 3.29 2.00", "As -3.49 -0.01 -2.00", "As -3.49 -0.01 2.00", "As -1.15 3.29 -2.00", "As 3.47 -0.01 -2.02", "As -2.33 -3.27 0.00", "As 0.01 -0.01 -4.02", "As 0.01 -0.01 4.02", "As 3.47 -0.01 2.02", "As 2.31 3.29 0.00", "As 1.17 -3.27 2.02", "As 1.17 -3.27 -2.02"]}}, "run_times": ["r²SCAN relaxation of the host alone in the dipole's cell, with a search for lower electronic states, in our DFT code (576 atoms): 48 s on one H200.", "a search of a defect's sites and shapes, with the learned potential PET-MAD, 2 runs (576 atoms): 226 to 237 s each on 16 vCPUs (AMD EPYC).", "r²SCAN relaxation of the defect in the dipole's cell, with a search for lower electronic states, in our DFT code, 14 runs (576 atoms): 50 to 300 s each on one H100.", "relaxations with a learned potential, and not DFT, 6 runs (576 atoms): 4 to 8 s each on one shared H100.", "HSE06 single point of the defect in the dipole's cell, with a search for lower electronic states, in our DFT code, 2 runs (576 atoms): 122 to 124 s each on one H100.", "HSE06 single point of the host alone in the dipole's cell, with a search for lower electronic states, in our DFT code (576 atoms): 93 s on one H100.", "r²SCAN relaxation of carriers that the clean core traps, in the dipole's cell, with a search for lower electronic states, in our DFT code, 2 runs (576 atoms): 45 to 261 s each on one H200.", "HSE06 single point of carriers that the clean core traps, in the dipole's cell, with a search for lower electronic states, in our DFT code (576 atoms): 93 s on one H200.", "dielectric-dependent r²SCAN hybrid single point of the defect in the dipole's cell, with a search for lower electronic states, in our DFT code (576 atoms): 146 s on one H100.", "dielectric-dependent r²SCAN hybrid single point of the host alone in the dipole's cell, with a search for lower electronic states, in our DFT code (576 atoms): 113 s on one H200.", "r²SCAN relaxation of the host alone in the perfect supercell, with a search for lower electronic states, in our DFT code (576 atoms): 41 s on one H100.", "r²SCAN relaxation of the defect in the perfect supercell, with a search for lower electronic states, in our DFT code, 3 runs (576 atoms): 50 to 105 s each on one H100.", "HSE06 single point of the defect in the perfect supercell, with a search for lower electronic states, in our DFT code (576 atoms): 120 s on one H100.", "HSE06 single point of the host alone in the perfect supercell, with a search for lower electronic states, in our DFT code (576 atoms): 87 s on one H200.", "dielectric-dependent r²SCAN hybrid single point of the defect in the perfect supercell, with a search for lower electronic states, in our DFT code (576 atoms): 144 s on one H100.", "dielectric-dependent r²SCAN hybrid single point of the host alone in the perfect supercell, with a search for lower electronic states, in our DFT code (576 atoms): 114 s on one H200."]}